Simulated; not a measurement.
{"formula": "BaSb2Cl12", "space_group": "P1", "property": "Bader charges", "method": {"name": "r²SCAN+rVV10, with Bader's analysis of the density", "program": "our DFT code", "known_error": "In our tests on over 100 crystals, our DFT code's and VASP's mean charges of an element differed by 0.01 e in the median, and by about 0.3 e at most, in perchlorates, where our DFT code's match a calculation with all the electrons."}, "notes": ["Sites are numbered by element in the order of the structure's list, and are given only where an element's atoms differ by 0.05 e or more.", "A Bader charge is not an oxidation state: in a salt it's usually smaller, and in an alloy it also counts how the atoms share the space.", "Our own script averages the atoms' charges, and gives any maximum of the density on a bond between two like atoms of a non-metal or metalloid to those atoms.", "The values leave out spin–orbit coupling.", "The remaining notes are on the crystal's structure and ground state.", "The gap of a halide in r²SCAN+rVV10 is typically 25 to 35% too narrow, by our tests."], "caution": "The crystal's structure or ground state is in some doubt; see the notes after the results.", "values": {"mean_charges_e": {"Ba": 1.65, "Sb": 2.35, "Cl": -0.53}, "charges_of_unlike_sites_e": {"Cl1": -0.48, "Cl2": -0.57, "Cl3": -0.58, "Cl4": -0.57, "Cl5": -0.44, "Cl6": -0.48, "Cl7": -0.62, "Cl8": -0.54, "Cl9": -0.59, "Cl10": -0.48, "Cl11": -0.53, "Cl12": -0.47}, "mean_basin_volumes_Å3": {"Ba": 27.3, "Sb": 12.4, "Cl": 30.5}}, "structure": {"cell": {"a": 6.121, "b": 6.614, "c": 11.86, "alpha": 88.56, "beta": 78.31, "gamma": 64.07}, "sites": [["Ba", "1a", 0, 0, 0], ["Sb", "1a", 0.0271, 0.3914, 0.6922], ["Sb", "1a", 0.7293, 0.6287, 0.2298], ["Cl", "1a", -0.0246, 0.101, 0.6104], ["Cl", "1a", 0.0567, 0.4671, 0.0559], ["Cl", "1a", 0.0774, 0.6838, 0.7907], ["Cl", "1a", 0.3225, 0.1216, 0.8001], ["Cl", "1a", 0.3991, 0.8176, 0.3829], ["Cl", "1a", 0.3638, 0.3505, 0.5449], ["Cl", "1a", 0.509, 0.9149, 0.095], ["Cl", "1a", 0.5431, 0.4066, 0.1731], ["Cl", "1a", 0.7017, 0.4182, 0.8614], ["Cl", "1a", 0.7296, 0.6725, 0.6086], ["Cl", "1a", 0.9167, 0.8673, 0.2607], ["Cl", "1a", 0.9682, 0.3446, 0.334]], "relaxed_in": "r²SCAN+rVV10", "starting_structure": "a calculated one from the Open Quantum Materials Database"}, "ground_state": {"method": "r²SCAN+rVV10", "program": "our DFT code", "energy_above_hull_meV_per_atom": 3, "magnetic_order": "none"}, "notes_on_the_results": {"notes": ["The remaining notes are on the crystal's structure and ground state.", "The crystal's relaxation moved far from the starting structure."]}, "run_times": {"this_property": ["Our DFT code, r²SCAN+rVV10 single point with Bader charges (15 atoms, 108 k-points): 27 s on 16 vCPUs (Intel Xeon)."]}}